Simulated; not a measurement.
{"molecule": "InMe2(NH3)", "what": "The cross section and rate for the ionisation of amminedimethylindium by electrons, with its polarisability, in the gas", "formula": "C2H9InN", "ligands": {"Me": "methyl", "NH3": "ammine"}, "about": "Each species is calculated as one molecule in vacuum, in its lowest form found. Molecules are chosen to fill series, and some have never been made.", "series": ["The ions of MMe2(NH3), in the gas", "The ions of In(NH3)X2, in the gas", "The ions of InMe2L (L neutral), in the gas", "The ions of InMeₙ(NH3), in the gas"], "method": {"structure": "The lowest form found of the neutral, a doublet, from starts that the learned potential OrbMol-v2 proposed. It was relaxed in ωB97X-D3(BJ), in PySCF.", "cross_section": "The binary-encounter-Bethe (BEB) model of Kim and Rudd (Phys. Rev. A 50, 3954), a formula with no fitted constant, on the binding and kinetic energies of Hartree–Fock orbitals from PySCF 2.15.1. Those are in def2-TZVP. The level with the largest share (99%) of the orbital that ωB97X-D3(BJ)'s ion lacks is moved to ωB97M-V's vertical ionisation energy, as is any that lies above that, and the others keep Hartree–Fock's energies, which are often too deep. The rates depend strongly on those levels, so they're rougher than the peak. It's the total over all the ions that a collision gives, but leaves out excitation followed by autoionisation. Orbitals of like energies are listed together. Atoms beyond Ne have that basis uncontracted, and SBKJC core potentials, after Huo and Kim (Chem. Phys. Lett. 319, 576). Ionisation from those cores is left out.", "on_G₀W₀'s_levels": "The same sum, on ωB97X-D3(BJ)'s orbitals in that basis, with their binding energies from PySCF's G₀W₀ (density-fitted, by analytic continuation), and with no level moved. Each estimates a band of the photoelectron spectrum, without spin–orbit coupling, though beyond about 20 eV a real band often breaks up into satellites. Levels that DFT puts deeper than 40 eV only keep DFT's energies, and are marked so. A level's make-up is Löwdin's, in the free atoms' orbitals. Each spin has levels of its own, which only roughly stand for the ion's multiplets.", "dipole_and_polarisability": "ωB97M-V without its VV10 term, in PySCF, with all electrons in x2c-TZVPPall and diffuse functions. The polarisability is the electronic part alone, from the dipole in small static fields."}, "checks_against_measurements": ["On 13 measured peak cross sections of main-group molecules (etchants, CO2 and halides of Si, Ga, Ge and Sn), BEB on Hartree–Fock's levels is off by a mean of 1.54 Å² (20.6%), and it misses the limits that were set beforehand (20% in values, 50% in their differences, and 85% of those with the right sign). Its mean signed error is -9.8%, and its largest is 3.71 Å². Its differences between related molecules are 38% off, and 10 of the 11 that are clearly not zero have the right sign. On those 13, BEB on G₀W₀'s levels is off by 22.7%, and misses the limits too. On 7 more (alcohols, oxides of nitrogen and C2H2), which are too few to judge, the two are off by 12.5% and 20.6%, or 16.1% and 19.5% with a rough value for SiMe4.", "The rates, and the cross sections away from the peak, aren't checked.", "On 240 measured photoelectron bands up to 20 eV, of 50 small closed-shell molecules with no metal (matched in order), G₀W₀ is off by a mean of 0.24 eV (1.6%) and at most 1.0 eV, which passes the limit of 3% that was set beforehand. On 58 measured first bands of closed shells, many with heavy atoms, G₀W₀ is off by a mean of 0.15 eV (1.3%) and at most 0.5 eV, which passes the limit of 3% that was set beforehand. Radicals' aren't checked.", "On 16 measured polarisabilities (of hydrides, halides, three metallocenes and OsO4), ωB97M-V is off by a mean of 0.31 Å³ (3.6%), which passes the limit of 6% that was set beforehand, as do its trends. It had no case like this one, so this counts as unchecked."], "vertical_ionisation_energy_eV": {"ωB97M-V": 6.02, "PBE0-D3(BJ)": 6.0, "r²SCAN-D4": 6.06, "B2GP-PLYP-D3(BJ)": 5.98, "CCSD(T)": 6.02}, "Hartree–Fock_orbitals_[binding_eV,kinetic_eV,electrons]": [[6.4, 19.7, 1, "moved to the ionisation energy"], [8.8, 30.2, 1], [9.5, 31.0, 1], [11.0, 30.9, 1], [11.8, 33.0, 1], [13.9, 25.7, 7], [14.1, 25.1, 1], [14.8, 34.0, 2], [18.9, 36.2, 4], [23.7, 40.9, 3], [24.1, 40.3, 1], [26.5, 118.4, 10], [32.8, 49.2, 2], [95.9, 89.6, 6], [143.2, 59.7, 2], [304.2, 436.0, 4], [424.6, 601.9, 2]], "BEB_cross_section_Å²": {"8 eV": 0.602, "10 eV": 1.26, "12 eV": 2.06, "15 eV": 3.49, "20 eV": 6.36, "30 eV": 10.3, "50 eV": 13.5, "70 eV": 14.1, "100 eV": 13.6, "200 eV": 10.8, "500 eV": 6.44, "1000 eV": 3.94}, "its_peak": {"eV": 70, "Å²": 14.1}, "BEB_rate_coefficient_for_Maxwellian_electrons_m³_per_s": {"kT = 2 eV": {"value": 1.6e-15, "with_the_methods'_highest_and_lowest_ionisation_energies": [1.5e-15, 1.6e-15]}, "kT = 3 eV": {"value": 6.8e-15, "with_the_methods'_highest_and_lowest_ionisation_energies": [6.7e-15, 6.9e-15]}, "kT = 5 eV": {"value": 2.9e-14, "with_the_methods'_highest_and_lowest_ionisation_energies": [2.8e-14, 2.9e-14]}, "kT = 10 eV": {"value": 1.1e-13, "with_the_methods'_highest_and_lowest_ionisation_energies": [1.1e-13, 1.1e-13]}}, "on_G₀W₀'s_levels": {"G₀W₀_levels_[binding_eV,kinetic_eV,electrons,make-up]": [[6.1, 22.1, 1, "44% In 5p, 25% In 5s"], [8.4, 31.4, 1, "76% C 2p"], [8.9, 32.3, 1, "78% C 2p"], [10.5, 35.4, 1, "42% C 2p, 26% N 2p"], [10.9, 37.4, 1, "35% C 2p, 35% N 2p"], [13.1, 26.2, 7, "57% C 2p, 38% H 1s"], [13.3, 25.8, 1, "57% C 2p, 38% H 1s"], [13.6, 31.7, 2, "50% N 2p, 20% C 2p"], [17.9, 37.1, 4, "65% N 2p, 32% H 1s"], [20.9, 47.8, 4, "42% C 2s, 35% H 1s"], [22.9, 118.2, 7, "97% In 4d"], [23.0, 105.0, 3, "84% In 4d"], [29.0, 50.0, 2, "60% N 2s, 35% H 1s"], [83.6, 89.9, 6, "100% In 4p", "DFT's"], [126.8, 60.5, 2, "99% In 4s", "DFT's"], [278.3, 435.6, 4, "99% C 1s", "DFT's"], [393.3, 601.4, 2, "100% N 1s", "DFT's"]], "BEB_cross_section_Å²": {"8 eV": 0.507, "10 eV": 1.24, "12 eV": 2.12, "15 eV": 3.96, "20 eV": 7.11, "30 eV": 11.6, "50 eV": 15.0, "70 eV": 15.6, "100 eV": 15.0, "200 eV": 11.9, "500 eV": 7.08, "1000 eV": 4.32}, "its_peak": {"eV": 70, "Å²": 15.6}, "BEB_rate_coefficient_for_Maxwellian_electrons_m³_per_s": {"kT = 2 eV": 1.5e-15, "kT = 3 eV": 7e-15, "kT = 5 eV": 3.1e-14, "kT = 10 eV": 1.3e-13}, "agreement": "Its first level, at 6.13 eV, is 2% above ωB97M-V's vertical ionisation energy. Its peak is 11% above that on Hartree–Fock's levels, and its rate at kT = 3 eV is 4% above theirs."}, "in_ωB97M-V": {"dipole_moment_D": 4.12, "mean_polarisability_Å³": 14.2}, "atoms_in_ωB97X-D3(BJ)_Å": "In 0.000 0.000 0.000; C 0.336 -0.093 2.160; H 0.207 -1.124 2.527; H 1.364 0.227 2.405; H -0.371 0.549 2.709; C 1.671 -0.504 -1.320; H 1.547 -0.059 -2.320; H 1.746 -1.596 -1.448; H 2.623 -0.148 -0.891; N 0.503 2.410 -0.097; H -0.179 2.964 0.409; H 0.537 2.744 -1.054; H 1.412 2.568 0.325", "run_times": ["ωB97X-D3(BJ) relaxations of a neutral species, with its vibrations, and its single points in four functionals and with spin–orbit coupling, and its ions at that structure, its Hartree–Fock orbitals and its dipole in small fields, in PySCF (13 atoms): 630 s on 4 vCPUs (AMD EPYC).", "ωB97X-D3(BJ) single points of a neutral and its cation, with the neutral's Hartree–Fock orbitals and G0W0 levels, in PySCF (13 atoms): 41 s on 4 vCPUs (AMD EPYC)."]}